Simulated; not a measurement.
{"formula": "RbKPt2O4", "space_group": "Amm2", "property": "effective masses", "method": {"name": "r²SCAN without spin–orbit coupling or phonons, as the bare bands' conductivity masses, averaged over each edge's carriers at 300 K", "program": "The DFT code and BoltzTraP2 26.3.1"}, "notes": ["A carrier's mass is the harmonic mean over directions.", "The distance to the next band is the least at one k-point, among the states within 0.1 eV of the edge.", "Spin–orbit coupling on its heavy atoms can change the masses markedly.", "The moments are held in their order, which a real crystal may have lost at 300 K. Another order, even of nearly the same energy, can halve or double a heavy mass.", "Values are capped at 50 mₑ. A heavier mass is only rough, and the interpolation's noise can make it far too light.", "The remaining notes are on the crystal's structure and ground state.", "The magnetic orders were compared without spin–orbit coupling, which is strong on Pt, and can change which is lowest.", "r²SCAN can choose the wrong magnetic order, or give one to a crystal that really has none."], "caution": "Some of these results are doubtful; see the notes after them.", "structure": {"cell": {"a": 6.048, "b": 4.659, "c": 11.768}, "sites": [["Rb", "2a", 0, 0, 0], ["K", "2b", 0.5, 0, 0.3967], ["Pt", "2a", 0, 0, 0.7], ["Pt", "2b", 0.5, 0, 0.6946], ["O", "4c", 0.2481, 0, 0.59], ["O", "4c", 0.2582, 0, 0.8041]], "relaxed_in": "r²SCAN", "starting_structure": "a calculated one from the Open Quantum Materials Database"}, "values": {"electron_mass_mₑ": 9.1, "electron_masses_by_direction_mₑ": {"along a": 3.2, "along b": "over 50", "along c": "over 50"}, "electron_density_of_states_mass_mₑ": 16, "effective_density_of_conduction_states_at_300_K_per_cm3": 1.7e+21, "distance_to_the_next_conduction_band_of_its_spin_eV": 0.01, "hole_mass_mₑ": 1.3, "hole_masses_by_direction_mₑ": {"along a": 0.44, "along c": "over 50", "along b": "over 50"}, "hole_density_of_states_mass_mₑ": 8.9, "effective_density_of_valence_states_at_300_K_per_cm3": 6.7e+20, "distance_to_the_next_valence_band_of_its_spin_eV": 0.05}, "ground_state": {"method": "r²SCAN", "program": "dft", "energy_above_hull_meV_per_atom": 33, "magnetic_order": "antiferromagnetic"}, "notes_on_the_results": {"notes": ["Electrons: 3.25 mₑ along a, 76 along b and 100 along c, with a harmonic mean of 9.08. Their density-of-states mass, with all bands and valleys, is 16.3 mₑ. At the edge's own wavevector, the next band of its spin lies 0.11 eV higher. Among the states within 0.1 eV of the edge, that vertical distance falls to about 0.01 eV.", "Holes: 0.44 mₑ along a, 50 along c and 140 along b, with a harmonic mean of 1.31. Their density-of-states mass, with all bands and valleys, is 8.89 mₑ. At the edge's own wavevector, the next band of its spin lies 0.11 eV lower. Among the states within 0.1 eV of the edge, that vertical distance falls to about 0.05 eV.", "The gap of these bands, 0.46 eV, is well under HSE06's, 1.34, but HSE06 can overstate the gaps of such compounds, so either may be the nearer.", "The real crystal may be a metal, without these band edges.", "The magnetic cell is twice as large as the crystal's primitive cell. That folds the bands, so the next band can be the same one, brought from another wavevector.", "The remaining notes are on the crystal's structure and ground state.", "A non-collinear magnetic order, of which none was calculated, is likely to be lower.", "Without a U, the gap in r²SCAN of a compound with moments on an open d shell can be several times too narrow."], "on_the_method": {"known_error": "We have no test on magnets or on bands as narrow as its electrons', whose masses depend strongly on the functional, and whose real carriers often hop as small polarons."}}, "run_times": {"this_property": ["r²SCAN single point with band energies, 6 runs (16 atoms, 144 k-points, spin-polarised): from 33 s (bands at 88 k-points) to 2.7 min (bands at 320 k-points) on 16 vCPUs (AMD EPYC), summing to 8.3 min.", "BoltzTraP2, band interpolation and Boltzmann transport (16 atoms, 12 bands, 623 irreducible k-points): 9 s on 4 vCPUs (AMD EPYC).", "Together these used 2.2 vCPU-hours."]}}